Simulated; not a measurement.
{"formula": "Cu4HfS4", "space_group": "I-42m", "property": "orbital make-up of the electronic states", "method": {"name": "r²SCAN, with Löwdin's projections of the states", "program": "our DFT code", "known_error": "In our tests on 61 crystals, our DFT code and VASP agreed within 0.05 eV on a centre and 1 point on a share nine times in ten, but another choice of orbitals often changes a share by 10 to 60% of itself, and typically moves a centre by 0.1 eV, or by 0.3 for an early metal's d and 0.7 for a metal's p."}, "notes": ["Our DFT code projects the states on free atoms' orbitals, made orthogonal by Löwdin's method, and our own script averages over energy, so counts and shares are approximate.", "A shell's centre is the mean energy of the middle 80% of its filled states, over all its element's atoms, and its marks are the means around their 10% and 90% points. Its count includes its share of the bonds, so a formally empty shell has one too.", "Energies are from the valence-band top, and states are counted down to −12 eV, or −17 for Hf 5d and S 3p. A shell may have gaps between its marks, so its centre is a mean and needn't be a level. Weight in a distant band can pull a mark far out, and the centre too.", "The shares of the highest filled and the lowest empty state are means over any states that are degenerate with them. Those within 0.3 eV can differ, since a flatter band nearby can outweigh that state.", "These states are calculated without spin–orbit coupling, which would split Hf 5d.", "The remaining notes are on the crystal's structure and ground state.", "r²SCAN puts Cu's and Ag's filled d levels too high, so such a compound's gap is typically 0.6 to 1.1 eV too narrow, and can close."], "caution": "Some of these results are doubtful; see the notes after them.", "structure": {"cell": {"a": 5.525, "c": 10.73}, "sites": [["Cu", "4c", 0, 0.5, 0], ["Cu", "4e", 0, 0, 0.2596], ["Hf", "2a", 0, 0, 0], ["S", "8i", 0.2501, 0.2501, 0.3724]], "relaxed_in": "r²SCAN", "starting_structure": "a calculated one from the Alexandria database"}, "values": {"filled_shells": {"Cu 3d": {"electrons_per_atom": 9.7, "centre_eV": -1.85, "lower_mark_eV": -3.7, "upper_mark_eV": -0.7}, "Hf 5d": {"electrons_per_atom": 3.2, "centre_eV": null, "lower_mark_eV": null, "upper_mark_eV": -0.8}, "S 3p": {"electrons_per_atom": 4.8, "centre_eV": -3.89, "lower_mark_eV": -5.6, "upper_mark_eV": -0.7}}, "shares_within_0.3_eV_of_the_valence_band_top_percent": {"Cu 3d": 54, "S 3p": 36, "Hf 5d": 6, "the rest": 4}, "shares_within_0.3_eV_of_the_conduction_band_bottom_percent": {"Hf 5d": 35, "S 3p": 11, "Cu 3d": 6, "the rest": 48}, "shares_of_the_highest_filled_state_percent": {"Cu 3d": 55, "S 3p": 27, "Hf 5d": 15, "the rest": 3}, "shares_of_the_lowest_empty_state_percent": {"S 3p": 1, "Cu 3d": 1, "the rest": 98}}, "ground_state": {"method": "r²SCAN", "program": "our DFT code", "energy_above_hull_meV_per_atom": 57, "magnetic_order": "none"}, "notes_on_the_results": {"notes": ["Part of Hf 5d lies far down, among the s bands, which pull its lower mark down to −10.2 eV, and can pull its centre too, which comes out at −3.78 eV, so neither is given as a value.", "The rest of the states lies in shells that aren't named, such as most elements' outer s, or in no orbital, as between the atoms. At the conduction-band bottom it is so large that the named shells are a poor description. Most metals' empty p shells aren't projected on, so their neighbours' counts and shares take in part of that weight."]}, "run_times": {"this_property": ["Our DFT code, r²SCAN single point with density of states (9 atoms, 5×5×5 k-mesh, 11×11×11 k-mesh for the density of states): 15 s on 16 vCPUs (AMD EPYC)."]}}